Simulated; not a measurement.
{"formula": "Sc2Ru3Sn", "space_group": "P-3m1", "property": "Mössbauer parameters", "of": {"nucleus": "99Ru"}, "method": {"name": "r²SCAN", "program": "dft", "known_error": "In our tests its isomer shifts missed 11 measured ones by 0.06 mm/s on average, of a range of 1.9."}, "notes": ["The parameters are for atoms at rest. Velocities are for the γ ray of 89.4 keV. The coupling is eQVzz, for the excited level's tabulated quadrupole moment Q of +231 mb (Stone, IAEA, INDC(NDS)-0833, 2021). A site's number counts its element's sites in the structure's order.", "The isomer shift is against Ru metal, from the density at the nucleus by a straight line that is fitted to the measured shifts of 11 sites. Four of those are complex ions, which we calculated in salts of our own choice. We haven't compared this nucleus's calculated couplings with measured ones.", "Spin–orbit coupling is left out, which can move the gradients at and beside Sn. In our tests it moved some heavy elements' by next to nothing, and Bi's in Bi₂Se₃ by over half."], "structure": {"cell": {"a": 4.55, "c": 5.432}, "sites": [["Sc", "2d", "1/3", "2/3", 0.1696], ["Ru", "1a", 0, 0, 0], ["Ru", "2d", "1/3", "2/3", 0.6676], ["Sn", "1b", 0, 0, 0.5]], "relaxed_in": "r²SCAN", "starting_structure": "a guess, made by putting other elements into another crystal's structure, and relaxing or resizing it with learned potentials"}, "values": {"sites": {"Ru1": {"isomer_shift_mm_per_s": -0.38, "quadrupole_coupling_mm_per_s": -0.12, "Vzz_1e21_V_per_m2": -1.6, "asymmetry": 0, "Vzz_axis": "along c (towards a neighbouring Sn)"}, "Ru2": {"isomer_shift_mm_per_s": -0.46, "quadrupole_coupling_mm_per_s": 0.37, "Vzz_1e21_V_per_m2": 4.82, "asymmetry": 0, "Vzz_axis": "along c (towards a neighbouring Sc)"}}, "mean_isomer_shift_mm_per_s": -0.43}, "ground_state": {"method": "r²SCAN", "program": "dft", "energy_above_hull_meV_per_atom": 0, "magnetic_order": "none"}, "notes_on_the_results": {"notes": ["By Löwdin's projections, Ru1's d orbitals hold 7.60 electrons, and dxy + dx²−y² − (dxz + dyz)/2 − dz² is +0.11, with z along the axis of Vzz; Ru2's d orbitals hold 7.63 electrons, and dxy + dx²−y² − (dxz + dyz)/2 − dz² is −0.05, with z along the axis of Vzz. These counts move charge from anions to cations, so they compare only between sites with like neighbours, and to about 0.03 electron. A positive imbalance makes Vzz more positive, but uneven p orbitals, which aren't counted, often outweigh it."]}, "run_times": {"this_property": ["r²SCAN single point with electric field gradients (6 atoms, 3,888 k-points): 11 s on 16 vCPUs (AMD EPYC).", "r²SCAN single point with electric field gradients (6 atoms, 2,304 k-points): 24 s on 4 vCPUs (AMD EPYC).", "r²SCAN single point (6 atoms, 972 k-points): 15 s on 4 vCPUs (AMD EPYC).", "Together these used 5.5 vCPU-minutes."]}}